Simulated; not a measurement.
{"formula": "C12H11N3O2", "space_group": "P-1", "property": "electric field gradients and quadrupole couplings", "method": {"name": "r²SCAN+rVV10", "program": "dft", "known_error": "In our tests on 74 crystals, 83 quadrupole couplings of various elements lay typically 10% from the measured ones, and within 25% four times in five, though small ones can be far off."}, "notes": ["The gradients are for atoms at rest. Vzz is the tensor's principal value of largest size. A coupling is the size of eQVzz/h, for the isotope's tabulated quadrupole moment Q (Stone, IAEA, INDC(NDS)-0833, 2021). A site's number counts its element's sites in the structure's order.", "Our tests had no ²H, and no ¹⁴N in a molecule. Where water or a CH₃, NH₃ or NH₄ group turns, a measured coupling is an average, and can be far smaller.", "The remaining notes are on the crystal's structure and ground state.", "In a crystal of molecules, the gap in r²SCAN+rVV10 was typically 35 to 45% narrower than by G₀W₀ in our tests."], "caution": "Some of these results are doubtful; see the notes after them.", "values": {"sites": {"C1": {"Vzz_1e21_V_per_m2": 2.93, "asymmetry": 0.17}, "C2": {"Vzz_1e21_V_per_m2": 3.14, "asymmetry": 0.04}, "C3": {"Vzz_1e21_V_per_m2": 1.4, "asymmetry": 0.45}, "C4": {"Vzz_1e21_V_per_m2": 3.01, "asymmetry": 0.54}, "C5": {"Vzz_1e21_V_per_m2": 2.84, "asymmetry": 0.16}, "C6": {"Vzz_1e21_V_per_m2": 3.01, "asymmetry": 0.11}, "C7": {"Vzz_1e21_V_per_m2": -3.91, "asymmetry": 0.19}, "C8": {"Vzz_1e21_V_per_m2": -0.35, "asymmetry": 0.89}, "C9": {"Vzz_1e21_V_per_m2": 2.6, "asymmetry": 0.42}, "C10": {"Vzz_1e21_V_per_m2": 2.9, "asymmetry": 0.21}, "C11": {"Vzz_1e21_V_per_m2": 2.27, "asymmetry": 0.45}, "C12": {"Vzz_1e21_V_per_m2": 2.89, "asymmetry": 0.53}, "H1": {"Vzz_1e21_V_per_m2": 2.8, "asymmetry": 0.06, "isotope": "2H", "quadrupole_coupling_size_MHz": 0.194, "highest_NQR_line_MHz": 0.148}, "H2": {"Vzz_1e21_V_per_m2": 2.72, "asymmetry": 0.04, "isotope": "2H", "quadrupole_coupling_size_MHz": 0.188, "highest_NQR_line_MHz": 0.143}, "H3": {"Vzz_1e21_V_per_m2": 2.91, "asymmetry": 0.05, "isotope": "2H", "quadrupole_coupling_size_MHz": 0.201, "highest_NQR_line_MHz": 0.153}, "H4": {"Vzz_1e21_V_per_m2": 2.76, "asymmetry": 0.05, "isotope": "2H", "quadrupole_coupling_size_MHz": 0.191, "highest_NQR_line_MHz": 0.145}, "H5": {"Vzz_1e21_V_per_m2": 2.6, "asymmetry": 0.25, "isotope": "2H", "quadrupole_coupling_size_MHz": 0.18, "highest_NQR_line_MHz": 0.146}, "H6": {"Vzz_1e21_V_per_m2": 2.83, "asymmetry": 0.05, "isotope": "2H", "quadrupole_coupling_size_MHz": 0.196, "highest_NQR_line_MHz": 0.149}, "H7": {"Vzz_1e21_V_per_m2": 2.94, "asymmetry": 0.06, "isotope": "2H", "quadrupole_coupling_size_MHz": 0.203, "highest_NQR_line_MHz": 0.155}, "H8": {"Vzz_1e21_V_per_m2": 2.86, "asymmetry": 0.06, "isotope": "2H", "quadrupole_coupling_size_MHz": 0.197, "highest_NQR_line_MHz": 0.151}, "H9": {"Vzz_1e21_V_per_m2": 2.62, "asymmetry": 0.1, "isotope": "2H", "quadrupole_coupling_size_MHz": 0.181, "highest_NQR_line_MHz": 0.14}, "H10": {"Vzz_1e21_V_per_m2": 2.95, "asymmetry": 0.03, "isotope": "2H", "quadrupole_coupling_size_MHz": 0.204, "highest_NQR_line_MHz": 0.155}, "H11": {"Vzz_1e21_V_per_m2": 2.9, "asymmetry": 0.06, "isotope": "2H", "quadrupole_coupling_size_MHz": 0.2, "highest_NQR_line_MHz": 0.153}, "O1": {"Vzz_1e21_V_per_m2": -14.1, "asymmetry": 0.45, "isotope": "17O", "quadrupole_coupling_size_MHz": 8.73, "highest_NQR_line_MHz": 2.53}, "O2": {"Vzz_1e21_V_per_m2": 16.2, "asymmetry": 0.19, "isotope": "17O", "quadrupole_coupling_size_MHz": 10.0, "highest_NQR_line_MHz": 2.99}, "N1": {"Vzz_1e21_V_per_m2": -7.94, "asymmetry": 0.73, "Vzz_axis": "at 89° to the line to its nearest atom, an H", "isotope": "14N", "quadrupole_coupling_size_MHz": 3.92, "highest_NQR_line_MHz": 3.66}, "N2": {"Vzz_1e21_V_per_m2": 12.1, "asymmetry": 0.71, "Vzz_axis": "towards a neighbouring O", "isotope": "14N", "quadrupole_coupling_size_MHz": 6.0, "highest_NQR_line_MHz": 5.57}, "N3": {"Vzz_1e21_V_per_m2": -11.0, "asymmetry": 0.3, "Vzz_axis": "at 42° to its shortest bond (to C)", "isotope": "14N", "quadrupole_coupling_size_MHz": 5.42, "highest_NQR_line_MHz": 4.47}}}, "structure": {"cell": {"a": 6.617, "b": 7.08, "c": 11.157, "alpha": 85.76, "beta": 83.11, "gamma": 88.63}, "sites": [["C", "2i", 0.0574, 0.435, 0.3296], ["C", "2i", 0.0639, 0.4584, 0.204], ["C", "2i", 0.1658, 0.9142, 0.0855], ["C", "2i", 0.2064, 0.885, 0.3692], ["C", "2i", 0.2249, 0.3641, 0.3824], ["C", "2i", 0.2412, 0.4118, 0.1314], ["C", "2i", 0.3383, 0.8569, 0.1523], ["C", "2i", 0.3664, 0.8405, 0.2731], ["C", "2i", 0.4039, 0.3157, 0.31], ["C", "2i", 0.4098, 0.3409, 0.1841], ["C", "2i", 0.4185, 0.7648, 0.639], ["C", "2i", 0.4252, 0.2148, 0.7284], ["H", "2i", 0.0683, 0.4851, 0.8361], ["H", "2i", 0.0259, 0.847, 0.1273], ["H", "2i", 0.081, 0.5299, 0.6137], ["H", "2i", 0.1414, 0.0672, 0.0875], ["H", "2i", 0.1285, 0.9157, 0.5496], ["H", "2i", 0.1989, 0.8806, -0.0086], ["H", "2i", 0.2181, 0.3409, 0.4798], ["H", "2i", 0.2484, 0.4284, 0.0335], ["H", "2i", 0.2902, 0.8106, 0.7021], ["H", "2i", 0.3379, 0.2405, 0.6532], ["H", "2i", 0.4528, 0.6971, 0.8727], ["O", "2i", 0.0377, 0.9474, 0.345], ["O", "2i", 0.4876, 0.1856, 0.9142], ["N", "2i", 0.2398, 0.862, 0.4874], ["N", "2i", 0.3358, 0.2313, 0.8379], ["N", "2i", 0.4124, 0.7832, 0.5239]], "relaxed_in": "r²SCAN+rVV10", "starting_structure": "a measured one from the Crystallography Open Database"}, "ground_state": {"method": "r²SCAN+rVV10", "program": "dft", "energy_above_hull_meV_per_atom": 289, "magnetic_order": "none"}, "notes_on_the_results": {"notes": ["By Löwdin's projections, N1's p orbital along the axis of Vzz holds 1.56 electrons, and the two across it 1.18 each on average; N2's p orbital along the axis of Vzz holds 0.83 electrons, and the two across it 1.39 each on average; N3's p orbital along the axis of Vzz holds 1.58 electrons, and the two across it 1.09 each on average. These counts move charge from anions to cations, so they compare only between sites with like neighbours, and to about 0.03 electron. In our tests such counts followed large changes of a gradient, but not always those of about 10%.", "Where the asymmetry is near 1, Vzz's sign and axis say little.", "The remaining notes are on the crystal's structure and ground state.", "Its volume ends 8% smaller than in the measured structure from which it began. The calculation leaves out thermal and zero-point expansion."]}, "run_times": {"this_property": ["r²SCAN+rVV10 single point with electric field gradients (56 atoms, 90 k-points): 18 s on 16 vCPUs (AMD EPYC).", "r²SCAN+rVV10 single point (56 atoms, 90 k-points): 33 s on 16 vCPUs (Intel Xeon).", "Together these used 14 vCPU-minutes."]}}